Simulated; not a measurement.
{"formula": "MgNiO2", "space_group": "R-3m", "property": "magnetic ground state among collinear orders", "method": {"name": "r²SCAN+U (U = 2.4 eV on Ni)", "program": "dft", "known_error": "On oxides and halides with a U in our tests, it told rightly whether a magnet has a net moment or is an antiferromagnet in 158 of 184, missed measured ordered moments by 0.3 μB on average, and gave an order to 10 of 11 that really have none. Its competing phases and elements may have used one too. Put on one zero, their energies agreed within 0.13 meV per atom in nine of ten, but about one magnetic run in fifty ended in another state."}, "notes": ["The moments are spins alone, and a site's is that within a sphere whose radius is about 0.4 of its atom's shortest bond.", "In our tests on oxides of divalent Mn or Ni, the gap in r²SCAN with a U was mostly too narrow, by up to 1.8 eV."], "caution": "Some of these results are doubtful; see the notes after them.", "structure": {"cell": {"a": 2.976, "c": 14.412}, "sites": [["Mg", "3a", 0, 0, 0], ["Ni", "3b", 0, 0, 0.5], ["O", "6c", 0, 0, 0.251]], "relaxed_in": "r²SCAN+U (U = 2.4 eV on Ni)", "starting_structure": "a calculated one from the Open Quantum Materials Database"}, "values": {"magnetic_order": "antiferromagnetic", "kind_of_order_is_decided_in_this_method": true, "net_moment_μB_per_formula_unit": 0.0, "site_moments_μB": {"Ni": [1.69, -1.69], "O": [0.12, -0.12]}, "list_of_orders": [{"order": "the ground state's order (spins opposed in none of the Ni–Ni pairs at 2.98 Å, all at 5.10 Å and none at 5.16 Å)", "energy_meV_per_magnetic_atom": -2.8}, {"order": "parallel spins", "energy_meV_per_magnetic_atom": 0}, {"order": "spins opposed in 1/3 of the Ni–Ni pairs at 2.98 Å, 1/6 at 5.10 Å and 2/3 at 5.16 Å", "energy_meV_per_magnetic_atom": 2.3}, {"order": "spins opposed in 2/3 of the Ni–Ni pairs at 2.98 Å, 1/3 at 5.10 Å and 1/3 at 5.16 Å", "energy_meV_per_magnetic_atom": 6.9}]}, "ground_state": {"method": "r²SCAN+U", "program": "dft", "energy_above_hull_meV_per_atom": 10}, "notes_on_the_results": {"notes": ["By their coarse meshes of k-points, the list's energies can be several meV off.", "Spins are parallel out to 2.98 Å, and opposed in all of the Ni–Ni pairs at 5.10 Å and in none at 5.16 Å. The spins form alternating (001) layers, 4.8 Å apart.", "This is the lowest state found from eight collinear starts. The list's distances and energies, per Ni, are from rougher runs with fewer k-points, on the structure relaxed from parallel spins. With the full k-points, and relaxed only where that promised a gain, this state lies 2.8 meV per Ni below parallel spins. Relaxing this order promised next to no gain, so its structure is the one to which the parallel start relaxed. The list leaves out further states, from +7.8 up."]}}